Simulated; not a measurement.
{"formula": "GdSbSe", "space_group": "P4/nmm", "property": "band gap", "method": {"name": "HSE06, without phonons or spin–orbit coupling", "program": "dft", "known_error": "In our tests HSE06 left no gap in two magnets that are measured to have one of about 1 eV or more."}, "notes": ["The calculation keeps the crystal's symmetry, so it could miss a gap that needs orbitals or charges to order, or atoms to pair."], "caution": "The crystal's structure or ground state is in some doubt; see the notes after the results.", "structure": {"origin_choice": 2, "cell": {"a": 4.146, "c": 8.9}, "sites": [["Gd", "2c", 0.25, 0.25, 0.2966], ["Sb", "2a", 0.75, 0.25, 0], ["Se", "2c", 0.25, 0.25, 0.6268]], "relaxed_in": "r²SCAN+rVV10", "starting_structure": "a calculated one from the Alexandria database"}, "values": {"band_gap_eV": 0.0}, "ground_state": {"method": "r²SCAN+rVV10", "program": "dft", "energy_above_hull_meV_per_atom": 0, "band_gap_eV": 0.0, "band_gap_with_spin_orbit_eV": 0.0, "magnetic_order": "antiferromagnetic"}, "notes_on_the_results": {"notes": ["The valence and conduction bands overlap, by at least 0.23 eV.", "The remaining notes are on the crystal's structure and ground state.", "r²SCAN+rVV10 can choose the wrong magnetic order in a metal."]}, "run_times": {"this_property": ["HSE06 single point with band energies (12 atoms, 72 k-points, bands at 5 k-points, spin-polarised): 2.1 min on 16 vCPUs (Intel Xeon).", "PBEsol+U single point (12 atoms, 8 k-points, spin-polarised): 6 s on 4 vCPUs (Intel Xeon).", "HSE06 single point (12 atoms, 72 k-points, spin-polarised): 77 s on 16 vCPUs (Intel Xeon).", "Together these used 54 vCPU-minutes."]}}